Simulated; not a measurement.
{"formula": "SrZnMnSe3", "space_group": "Cmcm", "property": "Bader charges", "method": {"name": "r²SCAN, with Bader's analysis of the density", "program": "our DFT code", "known_error": "In our tests on over 100 crystals, our DFT code's and VASP's mean charges of an element differed by 0.01 e in the median, and by about 0.3 e at most, in perchlorates, where our DFT code's match a calculation with all the electrons."}, "notes": ["A Bader charge is not an oxidation state: in a salt it's usually smaller, and in an alloy it also counts how the atoms share the space.", "Our own script averages the atoms' charges, and gives any maximum of the density on a bond between two like atoms of a non-metal or metalloid to those atoms.", "The remaining notes are on the crystal's structure and ground state.", "r²SCAN can choose the wrong magnetic order, or give one to a crystal that really has none."], "caution": "The crystal's structure or ground state is in some doubt; see the notes after the results.", "values": {"mean_charges_e": {"Sr": 1.54, "Zn": 0.76, "Mn": 1.2, "Se": -1.17}, "mean_basin_volumes_Å3": {"Sr": 19.6, "Zn": 13.0, "Mn": 12.9, "Se": 32.3}}, "structure": {"cell": {"a": 4.03, "b": 13.583, "c": 10.406}, "sites": [["Sr", "4c", 0, 0.2429, 0.25], ["Zn", "4c", 0, 0.5263, 0.25], ["Mn", "4a", 0, 0, 0], ["Se", "4c", 0, 0.9203, 0.25], ["Se", "8f", 0, 0.3688, 0.5616]], "relaxed_in": "r²SCAN", "starting_structure": "a calculated one from the Open Quantum Materials Database"}, "ground_state": {"method": "r²SCAN", "program": "our DFT code", "energy_above_hull_meV_per_atom": 86, "magnetic_order": "antiferromagnetic"}, "notes_on_the_results": {"notes": ["The remaining notes are on the crystal's structure and ground state.", "Without a U, the gap in r²SCAN of a compound with moments on an open d shell can be several times too narrow."]}, "run_times": {"this_property": ["Our DFT code, r²SCAN single point with Bader charges (24 atoms, 72 k-points, spin-polarised): 95 s on 16 vCPUs (Intel Xeon)."]}}